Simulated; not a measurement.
{"formula": "MgPt2Ga", "space_group": "I4/mmm", "property": "electric field gradients and quadrupole couplings", "method": {"name": "r²SCAN", "program": "dft", "known_error": "These runs use's own PAW data, which differ from the ground state's."}, "notes": ["The gradients are for atoms at rest. Vzz is the tensor's principal value of largest size. A coupling is the size of eQVzz/h, for the isotope's tabulated quadrupole moment Q (Stone, IAEA, INDC(NDS)-0833, 2021).", "Spin–orbit coupling is left out, which can move the gradients at and beside Pt. In our tests it moved some heavy elements' by next to nothing, and Bi's in Bi₂Se₃ by over half.", "We haven't compared a gradient at Pt with measurement, so the known error doesn't cover it."], "caution": "Some of these results are doubtful; see the notes after them.", "structure": {"cell": {"a": 4.057, "c": 7.258}, "sites": [["Mg", "2a", 0, 0, 0], ["Pt", "4d", 0, 0.5, 0.25], ["Ga", "2b", 0, 0, 0.5]], "relaxed_in": "r²SCAN", "starting_structure": "a calculated one from the Alexandria database"}, "values": {"sites": {"Mg": {"Vzz_1e21_V_per_m2": -0.92, "asymmetry": 0.0, "isotope": "25Mg", "quadrupole_coupling_size_MHz": 4.41, "highest_NQR_line_MHz": 1.32}, "Pt": {"Vzz_1e21_V_per_m2": 15.5, "asymmetry": 0.0, "Vzz_axis": "along c"}, "Ga": {"Vzz_1e21_V_per_m2": -1.4, "asymmetry": 0.0, "isotope": "69Ga", "quadrupole_coupling_size_MHz": 5.79, "highest_NQR_line_MHz": 2.9}}}, "ground_state": {"method": "r²SCAN", "program": "dft", "energy_above_hull_meV_per_atom": 20, "magnetic_order": "none"}, "notes_on_the_results": {"notes": ["By Löwdin's projections in the DFT code, Pt's d orbitals hold 9.16 electrons, and dxy + dx²−y² − (dxz + dyz)/2 − dz² is −0.06, with z along the axis of Vzz. These counts move charge from anions to cations, so they compare only between sites with like neighbours, and to about 0.03 electron. A positive imbalance makes Vzz more positive, but uneven p orbitals, which aren't counted, often outweigh it.", "The gradient at Pt is what is left of large parts that cancel.", "At Mg and Ga, a coarser mesh of k-points may change the gradient by up to a quarter, or by 0.04 × 10²¹ V/m² where it is small.", "The remaining notes are on the crystal's structure and ground state.", "The crystal's relaxation began in space group Fmmm with 4 atoms in the primitive cell, and ended within 0.03 Å of the higher symmetry of space group I4/mmm.", "Another structure of this formula, one from OQMD in space group P4/mmm, lies 14 meV per atom below the crystal."]}, "run_times": {"this_property": ["r²SCAN single point with electric field gradients (4 atoms, 18,000 k-points): 50 s on 4 vCPUs (Intel Xeon).", "r²SCAN single point with electric field gradients on a coarser k-mesh as a check (4 atoms, 6,400 k-points): 50 s on 4 vCPUs (Intel Xeon).", "r²SCAN single point (4 atoms, 3,456 k-points): 11 s on 4 vCPUs (AMD EPYC).", "Together these used 7.4 vCPU-minutes."]}}